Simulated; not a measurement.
{"material": "amorphous SiO₂/largely crystalline HfO₂ with an oxide layer of Sc", "family": "dipole layers between amorphous silica and largely crystalline hafnia", "design": {"dopant": "Sc", "codopant": null, "share": 50}, "added_cations_1e14_per_cm2": {"Sc": 7.26}, "method": "Learned potentials made this structure. NEP89 quenched the two films, and PET-MAD relaxed them, and then, with every mass set to 25 u, melted the middle of the stack at 5000 K, held it at 3200 K for 4.5 ps, cooled it to 1400 K in 9 ps and then to 100 K, and relaxed it. r²SCAN at 500 eV (PAW, Γ point, dipole correction) then relaxed it for up to 12 steps, towards 0.12 eV/Å. Atoms tagged 0 stayed where the potentials put them, and those tagged 2 moved as one body. The undoped stacks' and crystalline oxides' values were calculated beforehand in the DFT code, with the same PAW files. A threshold shift is the vacuum step of a blank, which is the same stack with a layer of HfO₂, less this stack's.", "check_against_measurements": "This method missed its check: for six elements, differences between mean shifts were 0.32 V off, where 0.25 was allowed and predicting no change gives 0.44. That supports a large change's direction, and not its size. The other quantities are unchecked. Measured with Sc alone, in other stacks: −0.05 V for a whole film of its oxide, with fixed charge taken out (Adachi et al., ECS Transactions 11(4), 157, 2007).", "limits": "There is no silicon channel, gate metal or fixed charge, and the layer was put at the interface by hand. The potentials have no explicit long-range electrostatics. PET-MAD's energies favour large dipoles more than r²SCAN's do, so it probably exaggerates differences between layers. The slab's free faces can set its gap. The melt's height is fixed by an assumed volume for each oxide, which the added thickness mostly repeats.", "note": "This is one small glass. Its step scatters from glass to glass by 0.6 to 1.2 V, depending on the layer, so only the mean of many is a prediction. A state's shares are as the DFT code divides it among the atoms, and another division would give other shares.", "zero_of_the_shifts": "The blank only adds HfO₂ to HfO₂, which should shift nothing, yet its vacuum step lies 0.26 ± 0.05 V from that of the stack with no layer, for an unknown cause. So the zero of these shifts is unsure by about that much, and those from the blank were mostly more negative than the measured ones. This layer's mean shift is negative from the blank and positive from the stack with no layer, so the calculation doesn't show which way it moves a threshold.", "threshold_shift_of_all_cells_V": {"mean": -0.062, "standard_error": 0.065, "cells": 127, "mean_from_the_stack_with_no_layer": 0.209}, "r2SCAN": {"vacuum_step_hafnia_less_silica_eV": -2.61, "slab_gap_eV": 3.442, "highest_filled_state_shares": {"Si": 0.03, "O": 0.95, "Hf": 0.0, "Sc": 0.02}, "lowest_empty_state_shares": {"Si": 0.0, "O": 0.42, "Hf": 0.57, "Sc": 0.0}, "threshold_shift_V": 1.649, "largest_force_left_eV_per_angstrom": 0.091, "dopants": {"Sc": {"effective_coordination_number": 4.87, "oxygen_bond_angstrom": 2.08, "share_of_its_oxygens_on_Si": 0.42, "share_of_its_oxygens_on_Hf": 0.64}}, "Si_O_Si_bridges": 40, "oxygens_on_one_Si": 16, "O_O_bonds": 0}, "structure_from_the_learned_potentials": {"cell_angstrom": [10.5, 10.5, 28.0], "elements": "Si O Si O O Si Si O Si O O O O Si O Si O O O O Si O Si O O Si Si Si O O O O Si O O Si O O O Si O O O Si O Si O O O O O O O Si Si O O O O O O O Si Si Si O Si O O Si O O Hf Hf Hf Hf Hf O O O Hf Hf O Hf Hf O O O O O O Hf O O O O O O Hf Hf O Hf O O O O O O Hf O O O Hf O Hf O Hf Hf O O O O O Hf O Hf O O O O O Hf Hf O Hf Hf O O O O O O O O O Sc Sc O O O Sc Sc Sc O O O O Sc O O O Sc O Sc", "tags": "11110010100100000000010111100001010100101010001010110011000111111111001122212222211122112112121211111212111212122212112122121212122112212111212211111111111111111111", "positions_angstrom": [[7.841, 5.108, 8.707], [3.063, 1.818, 11.785], [2.07, 9.33, 15.976], [0.453, 7.876, 12.52], [0.617, 8.298, 5.519], [5.634, 7.336, 8.2], [7.298, 3.795, 11.636], [6.863, 6.361, 8.649], [1.432, 8.926, 11.731], [8.092, 10.269, 7.595], [0.619, 5.64, 5.655], [4.931, 7.808, 9.567], [3.835, 1.949, 5.029], [0.667, 4.243, 6.485], [4.625, 6.351, 7.374], [8.202, 0.136, 6.001], [4.425, 3.103, 7.27], [7.179, 9.641, 5.189], [0.771, 4.534, 8.083], [8.822, 2.155, 8.229], [4.677, 1.736, 8.108], [7.632, 4.26, 10.097], [8.435, 2.931, 6.862], [2.934, 9.395, 9.023], [3.962, 2.059, 9.509], [1.842, 4.996, 11.22], [2.535, 2.151, 10.287], [1.352, 7.004, 6.115], [7.817, 1.752, 5.878], [5.42, 7.312, 5.027], [9.778, 3.491, 6.162], [0.68, 9.289, 10.299], [3.579, 0.453, 5.672], [4.324, 2.063, 16.849], [2.006, 3.444, 6.052], [3.909, 8.882, 10.234], [9.753, 10.49, 5.52], [1.272, 7.04, 7.748], [2.883, 8.262, 11.365], [5.799, 8.831, 5.594], [4.762, 10.068, 10.87], [2.869, 7.014, 5.566], [3.237, 9.519, 17.15], [7.788, 0.97, 8.644], [6.238, 1.427, 8.432], [0.658, 9.84, 6.017], [9.502, 0.585, 12.183], [2.009, 0.063, 5.462], [9.308, 5.873, 8.712], [0.725, 9.852, 7.626], [7.926, 0.327, 10.137], [6.953, 0.084, 12.661], [3.978, 0.544, 7.25], [3.627, 3.347, 5.874], [9.446, 7.994, 13.051], [2.306, 0.306, 15.354], [5.976, 8.555, 7.186], [4.214, 4.76, 5.276], [7.401, 4.099, 7.386], [0.936, 5.012, 12.558], [2.197, 3.809, 16.812], [1.544, 1.115, 9.512], [9.451, 1.905, 13.13], [0.459, 5.965, 8.732], [8.192, 10.271, 11.643], [1.782, 3.565, 10.409], [1.451, 10.041, 9.073], [8.584, 3.016, 12.274], [4.566, 9.791, 5.111], [4.319, 6.324, 5.771], [0.378, 2.5, 13.608], [1.122, 6.064, 10.187], [6.869, 4.441, 21.441], [9.456, 2.688, 22.54], [4.206, 9.69, 22.532], [3.743, 9.48, 19.111], [9.458, 9.687, 22.537], [8.309, 0.941, 22.965], [5.46, 6.188, 20.956], [2.738, 6.19, 21.152], [1.622, 4.441, 21.443], [4.1, 3.993, 16.076], [4.259, 3.754, 18.682], [9.116, 2.39, 19.008], [9.455, 6.186, 22.539], [5.5, 4.443, 22.916], [7.927, 6.484, 16.631], [1.725, 4.42, 19.323], [0.249, 7.942, 22.906], [4.434, 5.887, 16.919], [5.543, 9.092, 15.212], [1.622, 7.941, 21.436], [5.532, 10.308, 17.947], [8.308, 4.441, 22.967], [6.449, 1.044, 15.664], [0.249, 4.436, 22.913], [9.22, 8.918, 14.405], [2.57, 8.066, 15.139], [4.743, 5.74, 18.937], [4.537, 0.29, 15.749], [6.146, 3.971, 15.452], [6.871, 7.935, 21.437], [6.924, 5.054, 12.604], [2.735, 2.692, 21.156], [7.056, 1.096, 19.444], [8.512, 8.659, 11.882], [9.087, 6.561, 13.822], [0.211, 2.683, 20.957], [5.398, 2.003, 18.652], [7.99, 6.186, 21.146], [7.138, 7.959, 19.31], [5.456, 2.698, 20.956], [6.872, 0.94, 21.438], [2.735, 9.691, 21.144], [0.372, 9.552, 18.768], [5.498, 0.942, 22.904], [7.618, 2.695, 15.721], [7.418, 9.75, 18.42], [8.309, 7.933, 22.965], [9.609, 7.811, 18.294], [7.984, 2.692, 21.151], [3.059, 7.944, 22.963], [7.672, 2.709, 17.693], [4.206, 2.692, 22.542], [1.87, 8.359, 19.32], [1.62, 0.94, 21.438], [9.246, 0.331, 18.718], [3.059, 0.939, 22.963], [0.192, 5.983, 16.14], [0.208, 9.692, 20.952], [5.5, 7.941, 22.908], [9.491, 7.753, 16.164], [8.168, 6.28, 18.621], [3.058, 4.444, 22.973], [4.207, 6.191, 22.542], [0.601, 4.671, 17.698], [5.458, 9.686, 20.949], [0.16, 2.688, 17.843], [1.464, 0.714, 19.242], [3.877, 1.108, 19.395], [0.214, 6.186, 20.959], [4.459, 7.692, 19.021], [0.249, 0.935, 22.911], [7.982, 9.688, 21.155], [5.893, 2.968, 11.798], [10.491, 4.858, 14.172], [5.066, 1.071, 12.036], [1.613, 10.192, 12.691], [6.616, 5.033, 19.118], [8.642, 1.405, 14.482], [4.715, 4.714, 12.832], [2.407, 2.546, 18.61], [7.253, 5.575, 14.532], [9.341, 4.648, 18.818], [3.389, 5.283, 11.578], [4.303, 0.944, 13.899], [8.751, 4.157, 14.933], [4.437, 7.43, 15.446], [3.558, 3.869, 14.243], [8.065, 9.31, 16.614], [5.295, 6.227, 14.215], [7.421, 10.088, 14.706], [0.605, 9.155, 16.684], [2.178, 1.313, 13.524]]}, "structure_after_r2SCAN": {"cell_angstrom": [10.5, 10.5, 28.0], "elements": "Si O Si O O Si Si O Si O O O O Si O Si O O O O Si O Si O O Si Si Si O O O O Si O O Si O O O Si O O O Si O Si O O O O O O O Si Si O O O O O O O Si Si Si O Si O O Si O O Hf Hf Hf Hf Hf O O O Hf Hf O Hf Hf O O O O O O Hf O O O O O O Hf Hf O Hf O O O O O O Hf O O O Hf O Hf O Hf Hf O O O O O Hf O Hf O O O O O Hf Hf O Hf Hf O O O O O O O O O Sc Sc O O O Sc Sc Sc O O O O Sc O O O Sc O Sc", "tags": "11110010100100000000010111100001010100101010001010110011000111111111001122212222211122112112121211111212111212122212112122121212122112212111212211111111111111111111", "positions_angstrom": [[7.85, 5.122, 8.66], [3.049, 1.89, 11.717], [1.974, 9.468, 15.746], [0.441, 7.966, 12.487], [0.617, 8.298, 5.519], [5.634, 7.336, 8.2], [7.298, 3.839, 11.556], [6.863, 6.361, 8.649], [1.435, 9.017, 11.72], [8.092, 10.269, 7.595], [0.619, 5.64, 5.655], [4.919, 7.807, 9.563], [3.835, 1.949, 5.029], [0.667, 4.243, 6.485], [4.625, 6.351, 7.374], [8.202, 0.136, 6.001], [4.425, 3.103, 7.27], [7.179, 9.641, 5.189], [0.771, 4.534, 8.083], [8.822, 2.155, 8.229], [4.677, 1.736, 8.108], [7.681, 4.262, 10.04], [8.435, 2.931, 6.862], [2.928, 9.403, 9.0], [3.982, 2.084, 9.511], [1.85, 5.052, 11.137], [2.523, 2.208, 10.223], [1.352, 7.004, 6.115], [7.817, 1.752, 5.878], [5.42, 7.312, 5.027], [9.778, 3.491, 6.162], [0.685, 9.365, 10.293], [3.579, 0.453, 5.672], [4.184, 2.191, 16.65], [2.006, 3.444, 6.052], [3.905, 8.898, 10.204], [9.753, 10.49, 5.52], [1.272, 7.04, 7.748], [2.88, 8.335, 11.365], [5.799, 8.831, 5.594], [4.775, 10.091, 10.8], [2.869, 7.014, 5.566], [3.152, 9.553, 16.923], [7.788, 0.97, 8.644], [6.238, 1.427, 8.432], [0.658, 9.84, 6.017], [9.483, 0.619, 12.152], [2.009, 0.063, 5.462], [9.301, 5.9, 8.639], [0.725, 9.852, 7.626], [7.916, 0.362, 10.122], [6.93, 0.135, 12.597], [3.978, 0.544, 7.25], [3.627, 3.347, 5.874], [9.408, 8.047, 12.92], [2.225, 0.49, 15.265], [5.976, 8.555, 7.186], [4.214, 4.76, 5.276], [7.401, 4.099, 7.386], [1.004, 5.089, 12.511], [2.085, 3.937, 16.568], [1.559, 1.16, 9.443], [9.422, 1.952, 13.075], [0.441, 5.976, 8.698], [8.178, 10.307, 11.603], [1.76, 3.612, 10.354], [1.459, 10.074, 9.049], [8.561, 3.062, 12.228], [4.566, 9.791, 5.111], [4.319, 6.324, 5.771], [0.329, 2.594, 13.536], [1.068, 6.111, 10.163], [6.755, 4.571, 21.19], [9.343, 2.818, 22.289], [4.092, 9.82, 22.282], [3.629, 9.615, 18.882], [9.345, 9.818, 22.286], [8.196, 1.071, 22.714], [5.346, 6.319, 20.706], [2.624, 6.32, 20.901], [1.509, 4.571, 21.193], [4.01, 4.112, 15.847], [4.157, 3.896, 18.439], [9.027, 2.52, 18.793], [9.342, 6.317, 22.288], [5.386, 4.574, 22.665], [7.849, 6.585, 16.431], [1.648, 4.541, 19.08], [0.136, 8.073, 22.655], [4.307, 6.029, 16.68], [5.48, 9.177, 15.05], [1.509, 8.071, 21.185], [5.408, 10.412, 17.747], [8.194, 4.571, 22.717], [6.377, 1.133, 15.592], [0.135, 4.566, 22.663], [9.128, 8.986, 14.251], [2.466, 8.238, 14.857], [4.622, 5.883, 18.684], [4.471, 0.368, 15.613], [6.044, 4.048, 15.24], [6.758, 8.066, 21.187], [6.918, 5.123, 12.48], [2.622, 2.823, 20.905], [6.936, 1.22, 19.208], [8.484, 8.691, 11.744], [9.045, 6.62, 13.68], [0.097, 2.813, 20.707], [5.294, 2.156, 18.425], [7.876, 6.317, 20.895], [7.044, 8.076, 19.075], [5.343, 2.829, 20.706], [6.759, 1.071, 21.187], [2.622, 9.821, 20.894], [0.254, 9.675, 18.512], [5.385, 1.072, 22.654], [7.527, 2.799, 15.566], [7.297, 9.876, 18.211], [8.196, 8.064, 22.714], [9.546, 7.898, 18.101], [7.871, 2.822, 20.9], [2.945, 8.074, 22.712], [7.554, 2.877, 17.527], [4.092, 2.822, 22.291], [1.746, 8.484, 19.091], [1.506, 1.07, 21.187], [9.134, 0.459, 18.494], [2.945, 1.069, 22.713], [0.139, 6.101, 15.948], [0.094, 9.822, 20.701], [5.386, 8.071, 22.658], [9.431, 7.835, 15.968], [8.09, 6.394, 18.413], [2.945, 4.574, 22.722], [4.094, 6.321, 22.291], [0.501, 4.777, 17.484], [5.345, 9.816, 20.698], [0.061, 2.795, 17.612], [1.369, 0.825, 18.985], [3.782, 1.244, 19.173], [0.101, 6.316, 20.708], [4.362, 7.835, 18.83], [0.136, 1.066, 22.661], [7.868, 9.818, 20.905], [5.891, 3.022, 11.719], [10.432, 4.92, 14.032], [5.032, 1.129, 11.916], [1.599, 10.294, 12.665], [6.5, 5.184, 18.871], [8.604, 1.475, 14.423], [4.717, 4.749, 12.663], [2.318, 2.642, 18.302], [7.187, 5.674, 14.394], [9.247, 4.749, 18.624], [3.407, 5.347, 11.417], [4.278, 1.018, 13.778], [8.684, 4.258, 14.836], [4.326, 7.55, 15.184], [3.484, 3.898, 14.033], [7.996, 9.39, 16.456], [5.218, 6.287, 14.04], [7.347, 10.176, 14.604], [0.513, 9.275, 16.453], [2.156, 1.465, 13.441]]}, "run_times": ["melt and quench of 2 cells with the learned potential PET-MAD, 64 runs (164 atoms): 3,988 to 5,623 s each on 4 vCPUs (AMD EPYC).", "r²SCAN relaxation, 127 runs (164 atoms): 100 to 1,087 s each on 16 vCPUs (AMD EPYC, Intel Xeon).", "HSE06 single point, 4 runs (164 atoms): 388 to 533 s each on 16 vCPUs (AMD EPYC)."]}